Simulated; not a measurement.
{"formula": "YCoO3", "space_group": "Pnma", "property": "point defect", "of": {"defect": "F on O's site", "site": ["O", "8d", 0.2, 0.5488, 0.6945]}, "method": {"name": "r²SCAN supercell at one k-point, searched from several starting structures in PBEsol, corrected for its size, and set against HSE06's band edges", "program": "VASP 6.6.1, with our DFT code for the band edges and the permittivity, and pydefect 0.10.1 for the correction"}, "notes": ["Charges from +1 to −1 were calculated, in a supercell of 80 atoms whose images lie 10.3 Å apart. There, at one mean-value k-point, away from Γ, VASP relaxed eleven defect structures with PBEsol, and then, with r²SCAN, the best at each charge that the defect held. A relaxation stops, often at its first step in the second functional, once it is predicted to gain under 4 meV more in the first or 8 meV in the second, and that gain is counted. One that runs out of steps may have up to 50 meV left. The size correction (after Kumagai and Oba) uses a static permittivity of 16.7 to 17.5 by axis. Of two sites it is on the one that is lowest at a charge of +1, by 0.04 eV in PBEsol. Its other charges were started only there, and on another site its levels may differ.", "Only the nearest neighbours are listed, so longer bonds may be left out. The host's Co may turn high-spin beside a defect, which wasn't sought, so lower states may have been missed. HSE06 may make the gap of a non-magnetic compound of Co far too wide, as it does pyrite's by over 1 eV, so levels may lie nearer one edge or both than is given. The edges' error also passes into the formation energies of charged states, and of those with a shallow or localised carrier.", "The remaining notes are on the crystal's structure and ground state.", "A real form can lie above another if it is made at high pressure or temperature. DFT can also misrank two forms, as r²SCAN puts rutile above anatase, and hcp Co above bcc."], "caution": "Some of these results are doubtful; see the notes after them.", "values": {"host_band_gap_eV": 3.17, "stable_charges": [1, 0], "transition_levels": [{"charges": "+1/0", "above_valence_band_eV": null, "below_conduction_band_eV": null}], "formation_energy_with_fermi_level_at_valence_band_top_eV": {"+1": -0.74, "0": null}, "formation_energy_with_fermi_level_in_mid_gap_eV": 0.85, "growth_for_these_energies": {"chemical_potentials_from_elements_at_0_K_eV": {"F": -3.49, "O": -1.09}, "in_equilibrium_with": ["solid Y₂O₃ from the Materials Project", "solid Co₃O₄ from the Materials Project", "solid YOF from the Materials Project"]}, "unpaired_electrons": {"+1": 0, "0": 1}}, "structure": {"cell": {"a": 5.413, "b": 7.358, "c": 5.131}, "sites": [["Y", "4c", 0.0697, 0.25, 0.4816], ["Co", "4a", 0, 0, 0], ["O", "4c", 0.4739, 0.25, 0.5968], ["O", "8d", 0.2, 0.5488, 0.6945]], "relaxed_in": "r²SCAN", "starting_structure": "a calculated one from the Materials Project"}, "ground_state": {"method": "r²SCAN", "program": "our DFT code", "energy_above_hull_meV_per_atom": 14, "magnetic_order": "none"}, "notes_on_the_results": {"notes": ["Aligned by the mean electrostatic potential, HSE06's valence-band top lies 1.65 eV below r²SCAN's, and its conduction-band bottom 0.54 eV above r²SCAN's, whose gap is 0.98 eV with the supercell's settings. Unless it is said below, a deep level stays put while those edges move, so its depth changes by that edge's shift.", "At a charge of 0 the electron has a wide orbital made of the band's own states, so that electron's energy is counted from the conduction-band bottom, and moves with it from r²SCAN to HSE06.", "At a charge of +1, it has 2 Co at 2.03 Å and 3 Y at 2.35 to 2.64 Å, where O had 2 Co at 1.94 Å and 3 Y at 2.27 to 2.55 Å. At a charge of 0, with one unpaired electron and 50% of the atoms' spin on three Co, it has 2 Co at 2.01 to 2.04 Å and 3 Y at 2.33 to 2.62 Å, where O had 2 Co at 1.94 Å and 3 Y at 2.27 to 2.55 Å.", "By these energies the crystal can't form from O₂ at 1000 K and 1 bar (−1.10 eV for O), so the growth that needs the least of that gas is taken, whether or not it is the best.", "The following capture's numbers are only for information, and aren't settled, since the energy of one of its two charges isn't. At a charge of 0 the defect can capture a hole from the valence-band top, which frees 2.66 eV. The atoms then move, by 0.8 amu^½ Å in mass-weighted distance, and give 0.20 eV to phonons, so the emission peaks at 2.46 eV. Of that relaxation, 0.10 eV is the correction for the cell's size, mostly for the ions' polarisation beyond it. The motion and its forces are only those within the cell. By the forces that set off that motion, the phonons' mean energy is 56 meV, and so the Huang–Rhys factor is 3.6. That makes the band 0.25 eV wide at half its height in the cold, and 0.28 eV at 300 K. The two states' parabolas cross 7.6 eV up, which is the classical barrier to capture without light. Any error in HSE06's gap passes into these energies.", "This method has missed carriers that trap themselves on low-spin Co in its oxides, so it may miss one on Co here, and a level near a band edge may in truth be deeper. At a charge of −1 the extra electrons spread widely from each of the search's usual starting structures that settled in PBEsol, whose conduction band lies too low. A DX centre isn't ruled out.", "At a charge of 0 no state was found that holds the electron tightly, but it may well trap itself on Co, so that charge's energy and levels aren't settled.", "These numbers aren't settled, and are only for information. With the Fermi level at the valence-band top, the formation energy came out at 1.92 eV at a charge of 0. Counted from the valence-band top, the runs put the level (+1/0) at 2.66 eV.", "With the Fermi level at the valence-band top, the formation energy is 5.97 eV at a charge of −1. By these runs that charge is never stable, and in a larger cell the defect may not keep it.", "With the Fermi level less than 0.74 eV above the valence-band top its energy is below zero, so it would form until it had pushed the Fermi level back.", "The remaining notes are on the crystal's structure and ground state.", "The crystal lies 14 meV per atom above another structure of this formula, one from our own calculations in space group P2_1/m.", "At its size, the gap in r²SCAN is typically 20 to 40% too narrow, by our tests, and can be under half the real one."], "on_the_method": {"known_error": "Twenty donors' levels were 0.15 eV from measured ones on average, but the seven deeper than 0.1 eV were 0.4 off and the worst 1.4; formation energies were 0.5 eV off for Schottky and Frenkel pairs, nearly all in halides, and a like calculation of neutral oxygen vacancies was 0.8 eV off."}}, "run_times": {"this_property": ["Our DFT code, r²SCAN single point, 2 runs (20 atoms): 9 s (54 k-points) and 15 s (200 k-points) on 4 vCPUs (AMD EPYC).", "Our DFT code, HSE06 single point with band energies (20 atoms, 90 k-points, bands at 4 k-points): 3.4 min on 16 vCPUs (AMD EPYC).", "Our DFT code, r²SCAN single point with band energies (20 atoms, 96 k-points, bands at 4 k-points): 21 s on 4 vCPUs (AMD EPYC).", "Our DFT code, r²SCAN DFPT Γ-point phonons, permittivity and Born charges with their ground state (20 atoms, 120 k-points, further k-points of its own for the field's response): 3.2 min on 16 vCPUs (AMD EPYC).", "pydefect, finite-size charge corrections, 16 runs: 2 to 3 s each on 4 vCPUs, summing to 37 s.", "Its runs, timed or not, include those on the perfect crystal, and any on an element, but not those behind its hull of competing phases."]}}